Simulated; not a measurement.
{"formula": "Gd0.25Y0.75TaO4", "space_group": "C2/c", "property": "random alloy", "of": {"alloy": "Gd1-xYxTaO4", "x": 0.75}, "method": {"name": "r²SCAN on a special quasirandom cell of 96 atoms, at 0 K and without the entropy of mixing; the gap is HSE06's without spin–orbit coupling, from that cell's highest filled level to its lowest empty one", "program": "The DFT code, and icet 4.0 for the arrangement"}, "notes": ["The gap is that of one small arrangement, whose outermost levels may lie on a few atoms, so it can differ in a larger cell.", "In our tests two codes' mixing energies differed by up to 1.3 meV per atom, which here would be 0.04 eV in the interaction parameter.", "r²SCAN can choose the wrong magnetic order for an end member, or give one to a crystal that really has none.", "The cell holds only 4 Gd atoms, so it is a rough stand-in for a random alloy.", "The distances are means over each shared site's 8 nearest atoms.", "Our list of phases has no other structure of this formula, so none was compared."], "values": {"band_gap_eV": 5.74, "mixing_energy_meV_per_atom": 0.5, "interaction_parameter_eV_per_shared_site": 0.018, "formation_energy_eV_per_atom": -3.545, "net_spin_moment_μB_per_atom": 0.0, "mean_sizes_of_spin_moments_in_atomic_spheres_μB": {"Gd": 6.87}, "density_g_per_cm3": 7.86, "volume_Å3_per_atom": 12.36, "volume_above_vegards_law_percent": 0.0, "mean_nearest_neighbour_distances_Å": {"Gd–O": 2.39, "Y–O": 2.37}}, "structure": {"cell": {"a": 7.006, "b": 10.999, "c": 5.067, "beta": 130.58}, "sites": [[{"Gd": 0.25, "Y": 0.75}, "4e", 0, 0.1316, 0.25], ["Ta", "4e", 0, 0.6015, 0.25], ["O", "8f", 0.1568, 0.2906, 0.6607], ["O", "8f", 0.2418, 0.4685, 0.2107]], "relaxed_in": "r²SCAN", "starting_structure": "one between the relaxed GdTaO4 and YTaO4, both begun in the structure of GdTaO4, which is a calculated one from the Materials Project"}, "ground_state": {"method": "r²SCAN", "program": "dft", "energy_above_hull_meV_per_atom": 5}, "notes_on_the_results": {"notes": ["Among measured and predicted phases the hull is of YTaO4 (P2/c) and GdTaO4 (P2/c), and lies 4 meV per atom below the end members in this structure, from which the mixing energy is taken.", "The cell's spins were started in the antiferromagnetic order that was found for GdTaO4. No other start was tried, so a lower state may exist, and a real alloy's spins may be disordered. The mixing energy is taken from each end member's own lowest state, which for YTaO4 has no moments.", "The search for the arrangement kept half of the Y atoms on the sites of each direction of spin, as a random alloy has them on average.", "The structure is the supercell's average, in GdTaO4's symmetry, and the atoms lie up to 0.03 Å from its sites. A learned potential took the relaxation's first steps, and DFT finished it.", "The formation energy is relative to ferromagnetic hcp Gd, hcp Y (ferromagnetic in r²SCAN, unlike the real metal; the moments lower it by about 40 meV per atom), bcc Ta and O₂ molecules."], "on_the_method": {"known_error": "In our tests on 35 oxides of early transition metals to which it gave over 4 eV, HSE06's gap was always wider than the measured one, mostly an edge of absorption, by 1.0 eV on average."}}, "run_times": {"this_property": ["r²SCAN single point, 10 runs: from 6 s (12 atoms, 60 k-points, spin-polarised) to 31 s (12 atoms, 288 k-points, spin-polarised) on 4 vCPUs (AMD EPYC), summing to 2.5 min.", "r²SCAN single point, 8 runs (spin-polarised): from 7 s (24 atoms, 30 k-points, light settings) to 4.9 min (96 atoms, 48 k-points) on 16 vCPUs, summing to 5.8 min.", "r²SCAN relaxation, 2 runs (12 atoms, 6 steps): 13 s (75 k-points) and 34 s (60 k-points, spin-polarised) on 4 vCPUs.", "r²SCAN relaxation (96 atoms, 12 k-points, spin-polarised, 5 steps): 7.0 min on 16 vCPUs (Intel Xeon).", "r²SCAN single point with band energies, 6 runs (12 atoms): from 8 s (75 k-points, bands at 27 k-points) to 1.9 min (288 k-points, bands at 27 k-points, spin-polarised) on 4 vCPUs, summing to 4.0 min.", "r²SCAN single point with band energies, 3 runs: from 10 s (12 atoms, 75 k-points, bands at 110 k-points) to 17 min (96 atoms, 48 k-points, bands at 22 k-points, spin-polarised) on 16 vCPUs, summing to 29 min.", "r²SCAN+SOC single point with band energies (12 atoms, 45 k-points, bands at 13 k-points): 3.8 min on 4 vCPUs (Intel Xeon 6975P-C).", "The learned potential PET-MAD, first guess at the structure, which DFT may not use (12 atoms): 16 s on 4 vCPUs (Intel Xeon).", "The learned potential PET-OMat, relaxations of the shaken end members, with the choice of their supercell (96 atoms): 29 s on 4 vCPUs (Intel Xeon).", "icet and the learned potential PET-OMat, search for a special quasirandom structure, and its relaxation to start DFT from, 2 runs (96 atoms): 26 to 27 s each on 4 vCPUs.", "HSE06 single point with band energies (96 atoms, 4 k-points, bands at 1 k-point, spin-polarised): 9.6 min on 32 vCPUs (Intel Xeon).", "Together these used 17 vCPU-hours.", "Of these, the runs added for a random alloy's supercell (methods run: r²SCAN, a learned potential, HSE06) used 17 vCPU-hours.", "A calculation may also rest on runs that weren't added for it.", "Its runs, timed or not, include those on its pure end members."]}}